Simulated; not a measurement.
{"formula": "CuZnGa4", "space_group": "I4/mcm", "property": "relaxed structure and formation energy", "method": {"name": "r²SCAN", "program": "dft", "known_error": "On alloys and other crystals with few anions or none in our tests, it missed measured formation enthalpies by 0.05 eV per atom and volumes by 1.5% on average. Its competing phases and elements may have used any of our builds. Put on one zero, their energies agreed within 0.13 meV per atom in nine of ten, but about one magnetic run in fifty ended in another state."}, "notes": ["A learned potential took the relaxation's first steps, and DFT finished it. No distortion of lower symmetry was looked for, except any that an order of spins or orbitals brings, so the crystal may be unstable against one.", "The hull is built from a list of measured and predicted phases of these elements, in the same method. Most of those were relaxed by a learned potential and then loosely by DFT, which in a few left the potential's cell as it was.", "In our tests the cohesive energies of 22 transition metals missed by 0.4 eV per atom on average, and a compound carries its elements' errors in proportion.", "The states at the Fermi level are averaged over about 0.1 eV.", "The formation energy is relative to fcc Cu, hcp Zn and α-Ga.", "Our list of phases has no other structure of this formula, so none was compared."], "structure": {"cell": {"a": 6.231, "c": 9.879}, "sites": [["Cu", "4a", 0, 0, 0.25], ["Zn", "4c", 0, 0, 0], ["Ga", "16l", 0.1509, 0.6509, 0.1384]], "relaxed_in": "r²SCAN", "before_relaxation": {"source": "a calculated one from the Alexandria database", "space_group": "I4/mcm", "cell": {"a": 6.322, "c": 10.108}, "sites": [["Cu", "4a", 0, 0, 0.25], ["Zn", "4c", 0, 0, 0], ["Ga", "16l", 0.1512, 0.6512, 0.138]]}}, "values": {"formation_energy_eV_per_atom": -0.014, "energy_above_hull_meV_per_atom": 40, "cohesive_energy_eV_per_atom": 2.8, "band_gap_eV": 0.0, "states_at_fermi_level_per_eV_per_atom": 0.24, "unenhanced_sommerfeld_coefficient_mJ_per_K2_per_mol_of_atoms": 0.56, "density_g_per_cm3": 7.06, "volume_Å3_per_atom": 15.98, "magnetic_order": "none", "dimensions_of_bonding": 3, "is_polar": false, "nearest_neighbours_Å": {"Cu–Zn": 2.47, "Cu–Ga": 2.61}, "neighbours": {"Cu": "2 Zn at 2.47 Å and 8 Ga at 2.61 Å", "Zn": "2 Cu at 2.47 Å (180° apart) and 8 Ga at 2.74 Å", "Ga": "2 Cu at 2.61 Å, 5 Ga at 2.66 to 2.90 Å and 2 Zn at 2.74 Å"}, "lowest_mixture_of_other_formulas": [{"formula": "Ga", "share_of_atoms": 0.495}, {"formula": "CuGa2", "space_group": "Fm-3m", "share_of_atoms": 0.257, "formation_energy_eV_per_atom": -0.099, "structure_is_by_analogy": true}, {"formula": "Cu17Zn35", "space_group": "P1", "share_of_atoms": 0.248, "formation_energy_eV_per_atom": -0.115, "structure_is_from": "the Materials Project"}], "energy_above_that_mixture_meV_per_atom": 40}, "notes_on_the_results": {"notes": ["The CuGa₂ in the mixture lies 21 meV per atom below a measured form, which is in space group P4/mmm (COD 1524302).", "The relaxed crystal is itself among the listed phases, one from Alexandria.", "No lower state came from starting with parallel spins.", "Its electrons could fill whole bands, but these overlap the next by at least 0.92 eV."]}, "run_times": {"relaxation_and_ground_state": ["The learned potential PET-MAD, first guess at the structure, which DFT may not use (12 atoms): 16 s on 4 vCPUs (AMD EPYC).", "r²SCAN single point, 5 runs (12 atoms): from 7 s (200 k-points, light settings) to 17 s (8×8×8 k-mesh) on 4 vCPUs (AMD EPYC), summing to 62 s.", "r²SCAN relaxation, 2 runs (12 atoms): 13 s (200 k-points, 7 steps) and 13 s (8×8×8 k-mesh, 6 steps) on 16 vCPUs (AMD EPYC).", "r²SCAN single point with band energies (12 atoms, 245 k-points, bands at 114 k-points): 10 s on 16 vCPUs (AMD EPYC).", "Together these used 15 vCPU-minutes."]}}